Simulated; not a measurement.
{"fragment": "CO2", "formula": "CO2", "covered_by": "C*, 4 in the cell, or 3.9 a nm²", "face": "Ir(111)", "about": "Part of a network of reactions for the thermal atomic layer deposition of Ir on itself. The slab was cut from the crystal at rev-vdW-DF2's lattice (a = 3.859 Å), and is 11.1 Å thick, with its lowest 67% of atoms held. In rev-vdW-DF2's tests of this slab with Cl, CO and an adatom, a finer k-mesh than the energies' moved an energy of adsorption by up to 0.02 eV (1.0%), a wider cell (where the site was the same) by 0.05 eV (2.3%), and more held layers by 0.06 eV (2.9%), where the percentages are of those energies' mean size.", "method": "Plane-wave PAW DFT in our DFT code. rev-vdW-DF2 made the structures and vibrations, from starts that learned potentials proposed, and r²SCAN+rVV10, optB88-vdW and RPBE are single points on those structures. optB88-vdW is close kin to rev-vdW-DF2, so their agreement shows little. RPBE has no dispersion, so it binds large fragments too weakly, to the slab and to each other. A star marks what is adsorbed. Energies are electronic, with no zero-point energy unless they say so. PET-MAD ran with D3 dispersion. The slab is Ir96, with its lowest 64 atoms held, in a cell of 1.03 nm² by 27.5 Å, with a dipole correction. Its k-mesh is 2×2 shifted for structures and 3×3 shifted for energies, which are extrapolated from a Gaussian smearing of 0.2 eV. Each energy had a search for lower electronic states. rev-vdW-DF2's also tested for a magnet, and the other methods have spin only where it found one. In a bond or a structure the slab's atoms are marked (s) and the layer's (l), and z is from the slab's highest atom under the layer alone. Atoms count as bonded within 1.22 times the sum of their covalent radii plus 0.1 Å, and hollows of different stacking aren't told apart. Wavenumbers are with the slab held still, so by the reduced mass the stretch of a bond to one of its atoms is too low, by up to about half where that atom is much the lighter. The layer is held still too, so the stretch of a heavy atom's bond to one of its light atoms can be several times too low. The layer's copies are spectators, and whatever the equation names is added to them. Every structure has that same count, which stay whole on the slab but are arranged anew, and its energy is taken against the layer alone, as its own search arranged it, which needn't be the lowest way. What is added can squeeze the spectators into the rest of a small cell, which can cost more than on a wide face at this coverage. Only a metal atom that is added, bare or in a complex, may bond to spectators, and not if one of its ligands is their like. Any other bond to one counts as another species, and so as another step. Whether such a layer would form, or last at a process's temperature, isn't tested here.", "the_layer_alone_in_rev-vdW-DF2": {"copies_by_their_bonds": {"C to 3 Ir": 4}}, "known_errors": ["Against 9 binding energies of H, O and small molecules on Ru, Rh and Ir, derived from measurements, the mean absolute error was 0.33 eV (29% of the mean size) in rev-vdW-DF2, 0.49 (43%) in r²SCAN+rVV10, 0.33 (29%) in optB88-vdW and 0.29 (25%) in RPBE. In rev-vdW-DF2, all of them were too strong. RPBE's error is mostly that of NH₃ and two alkanes, which it binds too weakly or not at all. In rev-vdW-DF2, 7 differences between them of over 0.2 eV (0.61 on average) were 25% off, and 100% had the right sign. So rev-vdW-DF2 missed our pass mark (0.2 eV and 25%, with differences under 50% off and 85% right in sign). Trends between faces are barely tested. No measured case had a halogen, a precursor or a large ligand, or was on Mo or a compound.", "That check is of clean faces. Among spectators only two values were checked, water's binding among O on Ru and CO's barrier to burning among O on Rh (with 0.44 of a layer, against the measured 0.5), and the mean absolute error was 0.18 eV (20% of the mean size) in rev-vdW-DF2, 0.33 (37%) in r²SCAN+rVV10, 0.18 (21%) in optB88-vdW and 0.27 (30%) in RPBE. These are too few for a pass.", "A lower arrangement may exist. A fragment that is no step's reactant has seldom had such a start.", "Of 161 random states and tops on covered faces, a search twice as long from another seed found one lower by over 0.1 eV for 29 (18%), by 1.12 eV at most, and only a higher one for 25. It found one for 1 of the 2 that had none.", "In 14 random cases with no spin in the narrower cells, VASP's r²SCAN+rVV10 gave the saddles' heights over their two ends within 0.008 eV of this program's on average (1.0% of their mean size), and 0.04 eV at worst."], "search": "The learned potential PET-MAD relaxed 56 starts, and then 32 changes to the lowest. Another learned potential relaxed the lowest again. DFT relaxed 5 of the proposed structures.", "reaction": "CO2(g) → CO2*", "its_energy_eV": {"covered": {"rev-vdW-DF2": -0.2, "r²SCAN+rVV10": -0.29, "optB88-vdW": -0.26, "RPBE": 0.12, "range": "0.41 eV, 189% of their mean size (0.09 eV without RPBE)", "signs": "differ, but only by RPBE's"}, "clean": {"rev-vdW-DF2": -0.17, "r²SCAN+rVV10": -0.26, "optB88-vdW": -0.22, "RPBE": 0.1}}, "rise_from_the_clean_face_eV": {"rev-vdW-DF2": -0.03, "r²SCAN+rVV10": -0.03, "optB88-vdW": -0.03, "RPBE": 0.02, "range": "0.05 eV, of values near zero (0.00 eV without RPBE)", "signs": "too near zero to tell"}, "in_rev-vdW-DF2": {"bonded": "it lies clear of the slab", "bonded_on_the_clean_face": "no bond to the slab", "bonds_to_the_slab_Å": "none, and the nearest contact is 3.10 Å", "own_bonds_Å": {"O1–C2": 1.17, "C2–O3": 1.17}, "bader_charge_e": -0.02, "bader_charges_e": {"O1": -1.08, "C2": 2.17, "O3": -1.11}, "work_function_eV": {"the_layer_alone": 5.92, "with_it": 5.82}, "wavenumbers_cm-1": "19 26 43 53 65 621 626 1314 2328", "to_the_nearest_spectators_Å": ["C2–C(l) 3.46", "O1–C(l) 3.66", "O3–C(l) 3.76"], "structure_Å": "O1 0.00 0.00 3.79; C2 -0.87 -0.67 3.40; O3 -1.74 -1.35 3.00; C(l) -1.76 1.71 1.05; C(l) 2.33 -0.65 1.05; C(l) -4.49 -3.01 1.05"}, "run_times": ["a search for a fragment's layers with the learned potential PET-MAD (116 atoms): 1,825 s on 16 vCPUs (AMD EPYC).", "anneals by molecular dynamics, and relaxations with a learned potential, and not DFT (100 atoms): 67 s on one shared H100.", "relaxations with a learned potential, and not DFT, 2 runs (100 to 103 atoms): 1 to 2 s each on one shared H100.", "rev-vdW-DF2 relaxation of a slab in our DFT code, 10 runs (100 to 103 atoms): 61 to 353 s each on 16 vCPUs (AMD EPYC, Intel Xeon).", "rev-vdW-DF2 single point on a slab in our DFT code, with a search for lower electronic states, 3 runs (100 to 103 atoms): 84 to 728 s each on 16 vCPUs (AMD EPYC).", "a search for a fragment's poses with the learned potential PET-MAD (99 atoms): 203 s on 16 vCPUs (AMD EPYC).", "a search for a fragment's poses among spectators with the learned potential PET-MAD (103 atoms): 740 s on 16 vCPUs (Intel Xeon).", "r²SCAN+rVV10 single point on a slab in our DFT code, with a search for lower electronic states, 2 runs (100 to 103 atoms): 222 to 642 s each on 16 vCPUs (AMD EPYC, Intel Xeon).", "optB88-vdW single point on a slab in our DFT code, with a search for lower electronic states, 2 runs (100 to 103 atoms): 59 to 93 s each on 16 vCPUs (AMD EPYC).", "RPBE single point on a slab in our DFT code, with a search for lower electronic states, 2 runs (100 to 103 atoms): 48 to 59 s each on 16 vCPUs (AMD EPYC).", "rev-vdW-DF2 force constants of an adsorbate by finite differences in our DFT code (103 atoms): 471 s on 16 vCPUs (AMD EPYC)."]}